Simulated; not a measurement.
{"formula": "Y3Zn11", "space_group": "Immm", "property": "plasma frequency and Fermi velocity", "method": {"name": "r²SCAN", "program": "The DFT code and BoltzTraP2 26.3.1", "known_error": "In our tests on 28 metals, its plasma frequencies missed the measured ones by 13% in the median and were mostly too high, most of all in the magnets Fe and FeSn, at 1.7 and 2.6 times the measured."}, "notes": ["BoltzTraP2 interpolated the bands from 998 irreducible k-points. The sums over the Fermi surface are at 300 K, without spin–orbit coupling. The plasma frequency is Drude's, unscreened. All electrons are taken to have one mean free path λ, which isn't calculated. Correlations that make electrons heavier are left out."], "values": {"plasma_frequency_eV": 4.16, "rms_fermi_velocity_1e5_m_per_s": 5.29, "resistivity_times_mean_free_path_1e-16_ohm_m2": 16.3, "lowest_plasma_frequency_eV": 3.48, "highest_plasma_frequency_eV": 5.12, "resistivity_times_mean_free_path_along_best_axis_1e-16_ohm_m2": 11.7, "resistivity_times_mean_free_path_along_worst_axis_1e-16_ohm_m2": 22.0}, "structure": {"cell": {"a": 4.328, "b": 8.809, "c": 12.791}, "sites": [["Y", "2a", 0, 0, 0], ["Y", "4i", 0, 0, 0.2936], ["Zn", "2d", 0.5, 0, 0.5], ["Zn", "4h", 0, 0.1831, 0.5], ["Zn", "8l", 0, 0.2816, 0.1388], ["Zn", "8l", 0, 0.3598, 0.3428]], "relaxed_in": "r²SCAN", "starting_structure": "a calculated one from the Materials Project"}, "ground_state": {"method": "r²SCAN", "program": "dft", "energy_above_hull_meV_per_atom": 0, "magnetic_order": "none"}, "notes_on_the_results": {"notes": ["The plasma frequency is 5.12 eV along a, 3.69 along c and 3.48 along b, with a root mean square of 4.16.", "The resistivity times λ is 11.7 × 10⁻¹⁶ Ω m² along a, 18.9 along c and 22.0 along b, with a harmonic mean of 16.3."]}, "run_times": {"this_property": ["r²SCAN single point with band energies, 7 runs (14 atoms, 189 k-points): from 17 s (bands at 60 k-points) to 63 s (bands at 998 k-points) on 16 vCPUs, summing to 4.0 min.", "BoltzTraP2, band interpolation and Boltzmann transport, 4 runs (14 atoms): from 3 s (7 bands, 60 irreducible k-points) to 9 s (8 bands, 998 irreducible k-points) on 4 vCPUs (Intel Xeon), summing to 21 s.", "Together these used 66 vCPU-minutes."]}}